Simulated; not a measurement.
{"formula": "InAlSb2", "space_group": "R3m", "property": "point defect", "of": {"defect": "Si on Al's site"}, "method": {"name": "DD-RSH-CAM supercell at one k-point, with the atoms held where r²SCAN+rVV10 left them after a search in PBEsol, and corrected for its size", "program": "Our DFT code for the hybrid's energies, with VASP 6.6.1 for the search and the defect's orbitals, our DFT code for the band gap and the permittivities, and pydefect 0.10.1 for the correction", "known_error": "Seventeen donors' levels were 0.19 eV from measured ones on average, but the six deeper than 0.1 eV were 0.4 off and the worst 1.7. Those checks against measurement, and any on this hybrid's levels in the notes, took its energies from VASP, and weren't repeated with our DFT code's, which are used here."}, "notes": ["Charges from +1 to −3 were calculated, in a supercell of 48 atoms whose images lie 11.9 Å apart. There, at one mean-value k-point, away from Γ, VASP relaxed 21 defect structures with PBEsol, and then, with r²SCAN+rVV10, the best at each charge that the defect held. A relaxation stops, often at its first step in the second functional, once it is predicted to gain under 4 meV more in the first or 8 meV in the second, and that gain is counted. One that runs out of steps may have up to 50 meV left. The size correction (after Kumagai and Oba) uses a static permittivity of 13.6 to 13.7 by axis.", "Only the nearest neighbours are listed, so longer bonds may be left out.", "The remaining notes are on the crystal's structure and ground state.", "Without spin–orbit coupling, a narrow gap in r²SCAN+rVV10 of a compound of Sb, Te, Hg or Tl can be too wide as well as too narrow.", "With spin–orbit coupling a gap in r²SCAN+rVV10 is usually too narrow, so it needn't be nearer the real one than the gap without."], "caution": "Some of these results are doubtful; see the notes after them.", "values": {"host_band_gap_eV": 1.23, "stable_charges": [1, 0, -1], "transition_levels": [{"charges": "+1/0", "above_valence_band_eV": 1.06, "below_conduction_band_eV": 0.17}, {"charges": "0/-1", "above_valence_band_eV": 1.2, "below_conduction_band_eV": 0.02}]}, "structure": {"cell": {"a": 4.48, "c": 21.959}, "sites": [["In", "3a", 0, 0, 0], ["Al", "3a", 0, 0, 0.4989], ["Sb", "3a", 0, 0, 0.1285], ["Sb", "3a", 0, 0, 0.6199]], "relaxed_in": "r²SCAN+rVV10", "starting_structure": "a calculated one from the Alexandria database"}, "ground_state": {"method": "r²SCAN+rVV10", "program": "our DFT code", "energy_above_hull_meV_per_atom": 15, "magnetic_order": "none"}, "notes_on_the_results": {"notes": ["VASP then ran DD-RSH-CAM on three of the defect's structures and on the perfect cell, with the atoms held. Those are the states that were stable in r²SCAN or might become so, and the hybrid hasn't tested any other charge. The valence-band top is the perfect cell's highest level, moved by r²SCAN's step from its k-point to the true top, and the gap of 1.2 eV is DD-RSH-CAM's by our DFT code. These values leave out spin–orbit coupling, which narrows the ground state's gap by 0.22 eV. DD-RSH-CAM's share of exact exchange falls from 100% at short range to 8% at long range, which is the inverse of the crystal's electronic permittivity, and is half way between at 0.4 Å. Our DFT code then ran each of VASP's DD-RSH-CAM supercells again, with its own PAW files, starting from VASP's spins, and sought no other spin. The hybrid's energies and forces, the potentials for its size corrections and the perfect cell's levels are all our DFT code's. VASP's runs give only the shapes and heights of the defect's orbitals, which decide whether a state counts, and the atoms' shares of the spin.", "As the Fermi level rises through the gap, the defect's charge goes from +1 to 0, then −1. (+1/0) lies 1.06 eV above the valence-band top and 0.17 eV below the conduction-band bottom. (0/−1) lies 1.20 eV above the valence-band top and 0.02 eV below the conduction-band bottom.", "Counting from the valence-band top, the study from r²SCAN+rVV10's energies, in HSE06's gap of 1.2 eV, has (+1/0) at 0.99 eV. That puts (+1/0) 0.17 eV below HSE06's conduction-band bottom.", "At a charge of +1, it has 4 Sb at 2.60 to 2.67 Å, where Al had 4 Sb at 2.66 to 2.71 Å. At a charge of 0, with one unpaired electron and 71% of the atoms' spin on one Si and three Sb, it has 4 Sb at 2.63 to 2.75 Å, where Al had 4 Sb at 2.66 to 2.71 Å. At a charge of −1, it has 3 Sb at 2.64 to 2.68 Å and 2 Al at 3.14 to 3.21 Å, where Al had 4 Sb at 2.66 to 2.71 Å (of which 1 Sb is now 4.19 Å away), and lies 1.8 Å off the site.", "The charge 0 is stable by only 0.07 eV, which is within this method's error, so it may not be stable at all. The level (0/−1) lies so near the conduction-band bottom that the charge −1 may not be stable.", "The remaining notes are on the crystal's structure and ground state.", "The crystal lies 15 meV per atom above another structure of this formula, one from Alexandria in space group I-42d."]}, "run_times": {"this_property": ["Our DFT code, r²SCAN DFPT permittivity and Born charges with their ground state (4 atoms, 196 k-points, 9×9×9 k-mesh for the density and further k-points of its own for the field's response): 1.9 min on 4 vCPUs (AMD EPYC).", "Our DFT code, RPA@r²SCAN dielectric matrix at one q-point with its ground state (4 atoms, 4 k-points, 1,142 empty bands, 150 eV screening cutoff): 10 s on 16 vCPUs (AMD EPYC).", "Our DFT code, DD-RSH-CAM single point (4 atoms, 108 k-points): 20 s on 16 vCPUs (AMD EPYC).", "Our DFT code, r²SCAN single point, 2 runs (4 atoms): 4 s (108 k-points) and 7 s (338 k-points) on 4 vCPUs (AMD EPYC).", "Our DFT code, r²SCAN single point with band energies, 3 runs (4 atoms, 196 k-points): from 6 s (bands at 3 k-points) to 10 s (bands at 98 k-points) on 4 vCPUs (AMD EPYC), summing to 25 s.", "Our DFT code, HSE06 single point (4 atoms, 108 k-points): 15 s on 16 vCPUs (AMD EPYC).", "Our DFT code, r²SCAN DFPT Γ-point phonons, permittivity and Born charges with their ground state (4 atoms, 196 k-points, 9×9×9 k-mesh for the density and further k-points of its own for the field's response): 57 s on 16 vCPUs (AMD EPYC).", "pydefect, finite-size charge corrections, 26 runs: 2 to 3 s each on 4 vCPUs, summing to 58 s.", "Our DFT code, DD-RSH-CAM single point of a supercell, 4 runs (48 atoms, 1 k-point): from 95 s to 7.0 min (spin-polarised) on 4 vCPUs (Intel Xeon), summing to 16 min.", "Its runs, timed or not, include those on the perfect crystal, and the semilocal search for the defect's structures."]}}